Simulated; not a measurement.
{"material": "amorphous Sn₅₉In₄₁ oxide", "nominal_atomic_percent": {"In": 14.67, "O": 64.22, "Sn": 21.11}, "how_its_cells_were_made": "The learned potential PET-MAD-S 1.6 cooled 6 melts of about 100 atoms (starting temperature 3300 to 3800 K) at 73 to 250 K/ps, with its pressure corrected to DFT's, to 45% of their starting temperature, and then to 300 K in a few ps. VASP, in r²SCAN+rVV10 without spin, then relaxed each glass's atoms and volume at 0 K. Springs kept the hot anions from pairing. So fast a quench leaves more disorder than a real glass has, and the composition may really crystallise or unmix.", "cell": "Number 4 of 6. One cell's values scatter about the glass's.", "atoms_in_the_cell": {"In": 14, "O": 63, "Sn": 21}, "structure": {"method": "A learned potential's quench, last relaxed in r²SCAN+rVV10 by our DFT code.", "cubic_cell_side_angstrom": 10.796, "positions_angstrom": {"In": [[3.87, 2.92, 10.39], [2.21, 1.67, 2.93], [10.5, 6.13, 1.0], [3.63, 10.38, 0.87], [2.95, 6.25, 1.19], [4.1, 1.98, 5.59], [9.3, 1.87, 8.15], [9.44, 4.97, 5.23], [0.17, 10.01, 1.24], [0.18, 5.51, 8.88], [6.64, 9.63, 3.18], [1.87, 0.66, 9.01], [7.75, 4.41, 0.09], [5.41, 6.93, 9.85]], "O": [[0.86, 7.6, 8.07], [0.65, 4.18, 5.16], [3.83, 7.99, 0.04], [2.25, 6.38, 5.73], [2.93, 0.5, 4.62], [8.81, 8.98, 8.04], [4.62, 0.47, 6.94], [8.82, 3.27, 3.98], [5.56, 2.78, 9.09], [5.48, 2.03, 3.97], [6.5, 2.93, 1.1], [7.66, 0.52, 8.01], [3.79, 7.5, 8.13], [8.17, 1.06, 5.21], [3.98, 4.45, 1.01], [7.03, 9.23, 5.24], [9.99, 10.2, 3.19], [2.47, 9.73, 7.96], [10.4, 4.34, 10.59], [1.14, 1.21, 1.22], [7.54, 5.14, 8.91], [10.37, 3.56, 7.69], [3.3, 3.71, 6.42], [10.68, 1.08, 9.49], [7.96, 8.2, 2.37], [8.69, 5.37, 1.74], [10.23, 0.3, 6.75], [2.9, 7.0, 3.15], [8.42, 2.54, 10.0], [9.65, 6.73, 9.86], [10.74, 7.99, 1.87], [0.46, 1.53, 4.22], [7.82, 4.19, 6.31], [7.26, 7.83, 9.95], [5.26, 5.51, 6.08], [9.74, 8.72, 5.48], [2.15, 9.93, 2.39], [4.74, 5.19, 8.75], [4.7, 9.72, 2.58], [1.67, 9.78, 10.49], [6.21, 5.88, 0.74], [0.02, 6.62, 4.33], [1.93, 4.95, 8.09], [8.09, 6.49, 4.43], [5.7, 7.37, 3.5], [1.85, 1.48, 6.97], [1.92, 2.72, 9.74], [7.54, 0.64, 2.63], [1.6, 9.07, 5.21], [6.73, 7.24, 7.29], [5.71, 9.57, 8.57], [8.98, 10.4, 0.24], [5.91, 2.65, 6.53], [4.4, 8.47, 5.43], [6.46, 0.22, 10.51], [3.88, 1.76, 1.57], [1.26, 5.12, 2.08], [3.88, 0.7, 9.84], [9.51, 2.09, 1.6], [1.54, 6.57, 10.47], [3.1, 3.58, 3.62], [9.81, 6.24, 6.98], [6.26, 4.52, 3.47]], "Sn": [[2.21, 8.18, 9.41], [7.05, 2.95, 4.86], [7.06, 6.24, 2.53], [6.31, 7.19, 5.38], [9.61, 8.17, 3.52], [0.51, 7.53, 6.15], [7.79, 1.35, 0.76], [7.75, 9.7, 9.62], [1.38, 3.42, 6.89], [0.13, 2.49, 0.1], [1.86, 5.32, 3.97], [4.96, 3.34, 2.46], [3.22, 8.93, 3.78], [9.35, 1.33, 3.51], [6.23, 4.29, 7.64], [8.47, 10.13, 6.35], [5.63, 0.85, 8.66], [8.38, 6.97, 8.36], [3.55, 5.69, 7.13], [4.27, 9.3, 7.21], [1.09, 0.19, 5.59]]}}, "density": {"method": "The volume that VASP's r²SCAN+rVV10 gave after the learned potential's quench.", "known_error": "It was 4% from the measured density (root mean square) in 45 oxide glasses and dense films.", "g_per_cm3": 6.74}, "thermal_conductivity": {"method": "Calculated by the harmonic theory of Allen and Feldman, in r²SCAN+rVV10 without spin, by our plane-wave PAW DFT code. That relaxed the cell's atoms again at its volume, to 0.003 eV/Å, and found its force constants by perturbation theory, at 500 eV and Γ. They were interpolated to 4×4×4 wavevectors, with the long-ranged forces of the Born charges. A mode's diffusivity sums its couplings to the others by the heat flux, and we gave that sum's delta function a Gaussian's standard deviation of 1.1 meV, which is four spacings of the lower half of the modes. The modes have Bose–Einstein statistics, and the structure is frozen at every temperature. Anharmonicity, the long free paths of sound waves, any electrons' heat and a film's interfaces are left out.", "known_error": "It usually reads low, and it failed its check on films. For about 55 bulk oxide glasses at room temperature, it gave a median 0.8 of the measured value, and 0.65 to 1.1 for eight in ten. About a quarter of those were measured as diffusivities, which we multiplied by our own heat capacities. For 19 oxide and nitride films the median was 0.8 too, but that range was 0.5 to 1.6, and it predicted the changes between one laboratory's films no better than assuming none. In–Zn and In–Ga–Zn oxides read 0.45 to 0.75, and no oxide of Hf or Zr could be checked. Other temperatures are nearly unchecked, and the cold values can be much lower still, as Si₃N₄'s was at 100 K.", "at_300_k_w_per_m_k": 0.788, "along_x_y_and_z_at_300_k_w_per_m_k": [0.774, 0.795, 0.795], "by_temperature_w_per_m_k": {"100 K": 0.428, "150 K": 0.569, "200 K": 0.669, "250 K": 0.739, "300 K": 0.788, "400 K": 0.848, "500 K": 0.881, "600 K": 0.9}}, "dielectric_response": {"method": "Perturbation theory in r²SCAN+rVV10 by our DFT code, on a shifted 2×2×2 mesh, with the ions' part from the harmonic modes at Γ. One soft mode can dominate that part in a cell.", "known_error": "These weren't themselves checked against measurements. In 356 oxide cells both constants were a median 2% above those of a method in VASP, whose static constant erred by about 25% against measured oxides. That one was 1.6 to 1.8 times too high for five of nine films with much La or Zr, and only 0.4 to 0.6 of the four highest measured constants, those of Nb₂O₅, SrTa₂O₆, LaLuO₃ and a bismuth borate.", "electronic_dielectric_constant": 4.39, "static_dielectric_constant": 15.7, "mean_born_charges_e": {"In": 3.38, "O": -2.1, "Sn": 4.05}}, "notes_on_the_results": {"remarks": ["2 of the 6 melts showed Bragg peaks at first, and ended amorphous only when cooled again, faster."]}, "run_times": ["r²SCAN+rVV10 relaxation, perturbation theory with a field and Allen–Feldman sums in our DFT code (98 atoms): 541 s on 16 vCPUs (AMD EPYC)."]}